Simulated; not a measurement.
{"formula": "Mg2ScTaO6", "space_group": "R3", "property": "surface energy and band edges", "of": {"face": "(0 1 -1 5)", "terminations": ["O, with Mg at 0.59 Å beneath it as cut", "O, with TaO at 0.68 Å beneath it as cut"]}, "method": {"name": "r²SCAN on a slab", "program": "dft"}, "notes": ["The cut isn't flat, but goes round some atoms.", "The cut breaks 10.9 Mg–O (2.02 to 2.17 Å), 8.7 Sc–O (2.03 to 2.22 Å) and 2.2 Ta–O (1.93 Å) bonds per nm², for the two new faces together.", "The slab's two sides differ, so its energy and stress are their means, and any pair of numbers is in the order of the terminations.", "The slab is bare and stoichiometric. A learned potential (PET-OMat) chose its cut.", "The values leave out spin–orbit coupling.", "The remaining notes are on the crystal's structure and ground state.", "In a wide-gap oxide of Ti, V, Nb, Ta, Mo or W, the gap in r²SCAN is typically 0 to 15% below the measured edge of absorption, by our tests.", "With spin–orbit coupling a gap in r²SCAN is usually too narrow, so it needn't be nearer the real one than the gap without."], "caution": "Some of these results are doubtful; see the notes after them.", "values": {"mean_surface_energy_J_per_m2": null, "ionisation_energy_eV": null, "electron_affinity_eV": null}, "structure": {"cell": {"a": 5.201, "c": 14.052}, "sites": [["Mg", "3a", 0, 0, 0], ["Mg", "3a", 0, 0, 0.499], ["Sc", "3a", 0, 0, 0.7123], ["Ta", "3a", 0, 0, 0.2074], ["O", "9b", 0.0327, 0.3444, 0.2715], ["O", "9b", 0.0408, 0.6709, 0.7756]], "relaxed_in": "r²SCAN", "starting_structure": "a calculated one from the Alexandria database", "slab": {"atoms": 80, "thickness_A": 19.1, "surface_cell": {"a": 5.2, "b": 9.22, "gamma": 73.6}}}, "ground_state": {"method": "r²SCAN", "program": "dft", "energy_above_hull_meV_per_atom": 15, "magnetic_order": "none"}, "notes_on_the_results": {"notes": ["Those differ slightly, which adds to the error of any difference between the runs, and can by itself fail a check.", "As cut, the slab has an electric field inside, from a polar cut or from charge that passes between its sides, and it wasn't relaxed. Another termination of this face needn't have one. Such a field tilts a slab's levels, and makes its energy depend on its thickness. So its figures are unreliable, and none is given as a value."], "on_the_method": {"known_error": "None applies, since it gives no value."}}, "run_times": {"this_property": ["The learned potential PET-OMat, first guess at the structure, which DFT may not use (10 atoms): 10 s on 4 vCPUs (AMD EPYC).", "The learned potential PET-OMat, screening and relaxations of candidate slabs, 6 runs (at most 128 atoms): from 1.7 min (1 face) to 9.6 min (14 faces) on 16 vCPUs (AMD EPYC), summing to 22 min.", "r²SCAN single point, 2 runs (50 atoms, cell with vacuum): 34 s (16 k-points) and 1.8 min (121 k-points) on 16 vCPUs (AMD EPYC).", "r²SCAN single point, 8 runs: from 9 s (10 atoms, 96 k-points) to 40 s (40 atoms, 6 k-points, cell with vacuum) on 4 vCPUs (Intel Xeon), summing to 2.2 min.", "r²SCAN single point, 19 runs: from 15 s (40 atoms, 12 k-points, cell with vacuum) to 5.9 min (100 atoms, 64 k-points, cell with vacuum) on 16 vCPUs, summing to 26 min.", "r²SCAN relaxation in a fixed cell, 2 runs (9 k-points, cell with vacuum): 17 s (40 atoms, 5 steps) and 41 s (60 atoms, 7 steps) on 16 vCPUs (AMD EPYC).", "r²SCAN single point with band energies (60 atoms, 12 k-points, bands at 29 k-points, cell with vacuum): 69 s on 16 vCPUs (Intel Xeon).", "r²SCAN single point with band energies (10 atoms, 4×4×4 k-mesh, bands at 1 k-point): 6 s on 4 vCPUs (Intel Xeon).", "HSE06 single point with band energies (10 atoms, 4×4×4 k-mesh, bands at 5 k-points): 14 s on 16 vCPUs (AMD EPYC).", "HSE06 single point (40 atoms, 6 k-points, cell with vacuum): 50 s on 16 vCPUs (AMD EPYC).", "Together these used 15 vCPU-hours.", "These runs were for 8 cuts of its faces together."]}}